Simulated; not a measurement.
{"formula": "DySBr", "space_group": "Pmmn", "property": "band gap", "method": {"name": "HSE06, without phonons or spin–orbit coupling", "program": "our DFT code", "known_error": "In our tests on six semiconductors with 4f electrons in the core, HSE06's gap was narrower than the measured one, mostly an edge of absorption, by 0.35 eV on average and by up to 0.6."}, "notes": ["Real 4f levels can lie within the gap, and absorb light below it.", "The remaining notes are on the crystal's structure and ground state.", "Dy is calculated as trivalent, with its 4f electrons held in the core, so their moment and levels are left out. Its PAW file is pslibrary's, regenerated with an added f projector that was set by agreement with VASP."], "structure": {"origin_choice": 2, "cell": {"a": 4.049, "b": 5.351, "c": 7.995}, "sites": [["Dy", "2a", 0.25, 0.25, 0.1414], ["S", "2b", 0.25, 0.75, 0.0886], ["Br", "2b", 0.25, 0.75, 0.6163]], "relaxed_in": "r²SCAN+rVV10", "starting_structure": "a calculated one from the Materials Project"}, "values": {"band_gap_eV": 3.75, "gap_type": "direct", "valence_top_at": "Γ", "conduction_bottom_at": "Γ", "least_direct_gap_eV": 3.75}, "ground_state": {"method": "r²SCAN+rVV10", "program": "our DFT code", "energy_above_hull_meV_per_atom": 0, "band_gap_eV": 3.14, "magnetic_order_without_4f_moments": "none"}, "run_times": {"this_property": ["Our DFT code, HSE06 single point with band energies (6 atoms, 32 k-points, bands at 2 k-points): 20 s on 16 vCPUs (AMD EPYC)."]}}